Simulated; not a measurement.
{"formula": "ScInTe3", "space_group": "Cmc2_1", "property": "band gap", "method": {"name": "HSE06, without phonons or spin–orbit coupling, but for the values that name the coupling", "program": "dft", "known_error": "In our tests on 150 semiconductors to which it gave 1 to 4 eV, HSE06 missed the measured gap by 0.3 eV on average, and was up to about 1 eV too narrow in ionic ones."}, "notes": ["The change that spin–orbit coupling makes to the gap is from HSE06 made self-consistent with it.", "In our tests on 16 gaps under 4 eV, HSE06 with the coupling was 0.2 eV narrower than measured on average, and it can be 1 eV narrower in an ionic crystal.", "Coordinates of k are in the reciprocal axes of the conventional cell."], "structure": {"cell": {"a": 4.281, "b": 21.829, "c": 7.065}, "sites": [["Sc", "4a", 0, 0.1675, 0], ["In", "4a", 0, 0.3808, 0.0805], ["Te", "4a", 0, 0.0582, 0.7543], ["Te", "4a", 0, 0.2683, 0.2817], ["Te", "4a", 0, 0.3965, 0.6951]], "relaxed_in": "r²SCAN+rVV10", "starting_structure": "a calculated one from the Alexandria database"}, "values": {"band_gap_eV": 1.16, "gap_type": "indirect", "valence_top_at": "Γ", "conduction_bottom_at": "zone-boundary point k = (0.5, 0.5, 0.5)", "least_direct_gap_eV": 1.27, "least_direct_gap_at": "Γ", "band_gap_with_spin_orbit_eV": 0.86, "least_direct_gap_with_spin_orbit_eV": 0.98}, "ground_state": {"method": "r²SCAN+rVV10", "program": "dft", "energy_above_hull_meV_per_atom": 14, "band_gap_eV": 0.75, "band_gap_with_spin_orbit_eV": 0.48, "magnetic_order": "none"}, "run_times": {"this_property": ["HSE06 single point (10 atoms, 80 k-points): 66 s on 32 vCPUs (AMD EPYC).", "HSE06 single point with band energies (10 atoms, 36 k-points, bands at 2 k-points): 55 s on 16 vCPUs (AMD EPYC).", "HSE06+SOC single point with band energies (10 atoms, 36 k-points, bands at 2 k-points): 5.4 min on 32 vCPUs (AMD EPYC).", "Together these used 3.7 vCPU-hours."]}}